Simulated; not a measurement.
{"material": "P6₃/mmc Zn(0001) on Pm-3m ScRh₃(111)", "family": "joints between two conductors", "design": {"substrate": "ScRh3", "film": "Zn", "fit": 1}, "method": "One abrupt interface between two stoichiometric slabs in vacuum, at 0 K, with the film strained to the substrate. Indices are on the axes of each space group's standard setting. Each crystal was relaxed beforehand in r²SCAN+rVV10 in VASP. The learned potential PET-MAD ranked its faces and endings, and with D3 chose the arrangement, and but for magnetic metals and some other magnets set the film's thinning and inner displacements and each slab's far face, which DFT holds as they are. r²SCAN+rVV10 in our DFT code (PAW, 480 eV, dipole correction) relaxed up to 6 Å on each side of the interface, and the same atoms of each slab alone, for up to three pairs of endings. The values are those of the pair with the highest work of separation less the cost of its two cuts, which is the potential's less what the bare slabs gain in DFT.", "check_against_measurements": {"summary": "The works were compared with published values for 30 pairs. The 6 pairs of solid elements, whose values rest on estimated surface energies, were 0.27 J/m² off (root mean square), but the 24 of a metal on a carbide, nitride or boride, mostly measured as liquid drops and then raised by 28% (the median by which the solid metals' calculated surface energies exceed their liquids' measured surface tensions), were 1.3 J/m² too high on average, and their differences hardly beat predicting none (1.15 against 1.26 J/m²). The work functions of 41 faces, nearly all of elements, were 0.31 eV off, and 0.11 eV too low on average. Works between other compounds, and the distance, are unchecked. About a fifth of the library was added after this comparison: most of its magnets, ordered alloys and semimetals, every crystal of over 24 atoms, and those with Pr, Nd or a noble gas.", "properties": {"work of separation": {"bar": "missed, with an error in a change of 1.18 J/m², against a bar of 0.45 and 1.44 for predicting no change", "least_change_taken_as_resolved": "1.45 J/m²"}, "contact potential": {"bar": "missed, with an error in a change of 0.41 eV, against a bar of 0.30 and 0.82 for predicting no change", "least_change_taken_as_resolved": "0.45 eV"}}}, "warnings": ["Nothing tests how far the two crystals would react in time, or whether this interface could be grown. Other faces, endings or oxygen contents can give very different values."], "substrate": {"formula": "ScRh3", "space_group": "Pm-3m", "lattice_lengths_A": [3.891, 3.891, 3.891], "face": "(111)", "cells_in_the_ending": 1, "outer_planes_before_relaxing": "ScRh₃, ScRh₃ at 2.2 Å", "on_the_relaxed_bare_face": "each element's outermost atom lies at a depth of 0.0 Å for Sc and 0.1 Å for Rh", "bare_work_function_eV": 4.33}, "film": {"formula": "Zn", "space_group": "P6_3/mmc", "lattice_lengths_A": [2.628, 2.628, 4.727], "face": "(0001)", "cells_in_the_ending": 1, "outer_planes_before_relaxing": "Zn, Zn at 2.4 Å", "note": "The lattice lengths are the unstrained crystal's, and the bare levels the strained film's.", "bare_work_function_eV": 4.5}, "fit": "4 cells of Zn(0001) on 1 of ScRh₃(111), with [1-210] along [10-1], in 26.2 Å² and 44 atoms; the film is strained by +4.7% and +4.7% in the plane and −9.9% along its normal", "values": {"work_of_separation_J_per_m2": 3.65, "shortest_distance_across_A": 2.57, "contact_potential_eV": 0.18}, "standard_errors": {}, "definitions": {"work_of_separation_J_per_m2": "The energy to part the interface into two relaxed slabs, with the film still strained.", "shortest_distance_across_A": "The shortest distance between an atom of the substrate and one of the film.", "contact_potential_eV": "The film's work function less the substrate's, on the bare faces that join."}, "search": ["the learned potential PET-MAD, with D3's dispersion, relaxed 32 placings, and has a work of separation of 3.93 J/m² for this one", "ScRh₃ ends, before relaxing and in one cell of its face, in ScRh₃, ScRh₃ at 2.2 Å", "Zn ends, before relaxing and in one cell of its face, in Zn, Zn at 2.4 Å"], "other_endings": [], "bonding": "shortest distance across 2.57 Å (Zn–Rh, the film's atom first); contacts within 1.17 times their covalent radii and 0.7 Å of both atoms' shortest: Zn–Rh 34.3 per nm² at 2.57–2.63 Å, Zn–Sc 11.4 per nm² at 2.87 Å", "structure": {"cell_A": [[5.503, 0.0, 0.0], [-2.751, 4.765, 0.0], [0.0, 0.0, 35.84]], "symbols": "Sc Rh Rh Rh Sc Rh Rh Rh Sc Rh Rh Rh Sc Rh Rh Rh Sc Rh Rh Rh Sc Rh Rh Rh Zn Zn Zn Zn Zn Zn Zn Zn Zn Zn Zn Zn Zn Zn Zn Zn Zn Zn Zn Zn", "substrate_atoms": 24, "positions_from_the_learned_potential_A": [[2.75, 1.59, 6.93], [-1.37, 3.97, 7.01], [0.0, 1.6, 7.01], [1.37, 3.97, 7.01], [-0.0, 3.18, 9.2], [4.11, 0.8, 9.17], [2.75, 3.16, 9.17], [1.39, 0.8, 9.17], [5.5, 0.0, 11.41], [1.38, 2.38, 11.41], [2.75, 0.0, 11.41], [-1.38, 2.38, 11.41], [2.75, 1.59, 13.63], [-1.38, 3.97, 13.66], [0.0, 1.59, 13.66], [1.37, 3.97, 13.66], [-0.0, 3.18, 15.92], [4.11, 0.81, 15.88], [2.75, 3.16, 15.88], [1.39, 0.81, 15.88], [-0.0, 0.01, 17.95], [1.39, 2.38, 18.2], [2.75, 0.02, 18.2], [4.11, 2.38, 18.2], [2.74, 3.18, 28.91], [5.5, 0.0, 26.68], [2.75, 3.18, 24.52], [5.5, 0.01, 22.38], [2.75, 3.17, 20.29], [1.37, 0.8, 28.91], [1.37, 2.38, 26.68], [1.37, 0.79, 24.52], [1.36, 2.39, 22.4], [1.39, 0.81, 20.28], [-0.01, 3.18, 28.91], [2.75, 0.0, 26.68], [-0.0, 3.18, 24.52], [-0.01, 4.76, 22.4], [-0.01, 3.18, 20.2], [4.12, 0.8, 28.91], [4.12, 2.38, 26.68], [4.12, 0.79, 24.52], [-1.37, 2.39, 22.4], [4.11, 0.8, 20.28]], "relaxed_positions_A": [[2.75, 1.59, 6.93], [-1.37, 3.97, 7.01], [0.0, 1.6, 7.01], [1.37, 3.97, 7.01], [-0.0, 3.18, 9.2], [4.11, 0.8, 9.17], [2.75, 3.16, 9.17], [1.39, 0.8, 9.17], [5.5, 0.0, 11.41], [1.38, 2.38, 11.41], [2.75, 0.0, 11.41], [-1.38, 2.38, 11.41], [2.75, 1.59, 13.64], [-1.36, 3.96, 13.67], [0.0, 1.6, 13.67], [1.36, 3.96, 13.67], [0.0, 3.18, 15.98], [4.11, 0.8, 15.87], [2.75, 3.17, 15.87], [1.38, 0.8, 15.87], [-0.0, 0.0, 17.93], [1.4, 2.37, 18.19], [2.76, 0.03, 18.19], [4.11, 2.37, 18.19], [2.74, 3.18, 28.99], [5.5, 0.0, 26.76], [2.75, 3.18, 24.6], [5.5, 0.0, 22.43], [2.75, 3.16, 20.3], [1.37, 0.8, 28.99], [1.37, 2.38, 26.76], [1.37, 0.8, 24.6], [1.37, 2.39, 22.45], [1.39, 0.81, 20.3], [-0.01, 3.18, 28.99], [2.75, 0.0, 26.76], [-0.0, 3.18, 24.6], [0.0, 4.75, 22.45], [0.0, 3.18, 20.19], [4.12, 0.8, 28.99], [4.12, 2.38, 26.76], [4.13, 0.8, 24.6], [-1.36, 2.39, 22.45], [4.1, 0.81, 20.3]], "largest_force_eV_per_A": 0.023}, "run_times": ["structure search with the learned potential PET-MAD and D3 (44 atoms): 79 s on 16 vCPUs (Intel Xeon).", "r²SCAN+rVV10 relaxation of a slab in our DFT code, 3 runs (20 to 44 atoms): 14 to 111 s each on 16 vCPUs (AMD EPYC).", "r²SCAN+rVV10 single point of a slab in our DFT code, 3 runs (20 to 44 atoms): 16 to 111 s each on 16 vCPUs (AMD EPYC, Intel Xeon)."]}